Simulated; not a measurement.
{"formula": "Ni4GaAl3", "space_group": "R3", "property": "plasma frequency and Fermi velocity", "method": {"name": "r²SCAN", "program": "The DFT code and BoltzTraP2 26.3.1", "known_error": "In our tests on 28 metals, its plasma frequencies missed the measured ones by 13% in the median and were mostly too high, most of all in the magnets Fe and FeSn, at 1.7 and 2.6 times the measured."}, "notes": ["BoltzTraP2 interpolated the bands from 926 irreducible k-points. The sums over the Fermi surface are at 300 K, without spin–orbit coupling. The plasma frequency is Drude's, unscreened. All electrons are taken to have one mean free path λ, which isn't calculated. Correlations that make electrons heavier are left out."], "caution": "The crystal's structure or ground state is in some doubt; see the notes after the results.", "structure": {"cell": {"a": 6.488, "c": 7.921}, "sites": [["Ni", "3a", 0, 0, 0], ["Ni", "9b", 0.0263, 0.7636, 0.4723], ["Ga", "3a", 0, 0, 0.6983], ["Al", "9b", 0.1049, 0.3972, 0.9053]], "relaxed_in": "r²SCAN", "starting_structure": "a calculated one from the Open Quantum Materials Database"}, "values": {"plasma_frequency_eV": 2.87, "rms_fermi_velocity_1e5_m_per_s": 3.6, "resistivity_times_mean_free_path_1e-16_ohm_m2": 22.7, "lowest_plasma_frequency_eV": 2.85, "highest_plasma_frequency_eV": 2.92, "resistivity_times_mean_free_path_along_best_axis_1e-16_ohm_m2": 21.9, "resistivity_times_mean_free_path_along_worst_axis_1e-16_ohm_m2": 23.1}, "ground_state": {"method": "r²SCAN", "program": "dft", "energy_above_hull_meV_per_atom": 27, "magnetic_order": "none"}, "notes_on_the_results": {"notes": ["The plasma frequency is 2.85 eV in the ab plane and 2.92 along c, with a root mean square of 2.87. On their own k-mesh, these sums have 0.29 states per eV and atom at the Fermi level.", "The resistivity times λ is 23.1 × 10⁻¹⁶ Ω m² in the ab plane and 21.9 along c, with a harmonic mean of 22.7.", "The remaining notes are on the crystal's structure and ground state.", "Another structure of this formula, one from Alexandria in space group P4/mmm, lies 19 meV per atom below the crystal."]}, "run_times": {"this_property": ["r²SCAN single point with band energies (8 atoms, 432 k-points, bands at 120 k-points): 24 s on 4 vCPUs (Intel Xeon).", "r²SCAN single point with band energies, 4 runs (8 atoms, 432 k-points): from 10 s (bands at 342 k-points) to 15 s (bands at 926 k-points) on 16 vCPUs (AMD EPYC), summing to 51 s.", "BoltzTraP2, band interpolation and Boltzmann transport, 3 runs (8 atoms, 4 bands): from 4 s (120 irreducible k-points) to 6 s (926 irreducible k-points) on 4 vCPUs (AMD EPYC), summing to 15 s.", "Together these used 16 vCPU-minutes."]}}